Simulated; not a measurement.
{"formula": "YbPtGe2", "space_group": "Immm", "property": "Bader charges", "method": {"name": "r²SCAN, with Bader's analysis of the density", "program": "our DFT code", "known_error": "In our tests on over 100 crystals, our DFT code's and VASP's mean charges of an element differed by 0.01 e in the median, and by about 0.3 e at most, in perchlorates, where our DFT code's match a calculation with all the electrons."}, "notes": ["Sites are numbered by element in the order of the structure's list, and are given only where an element's atoms differ by 0.05 e or more.", "A Bader charge is not an oxidation state: in a salt it's usually smaller, and in an alloy it also counts how the atoms share the space.", "Our own script averages the atoms' charges, and gives any maximum of the density on a bond between two like atoms of a non-metal or metalloid to those atoms.", "Electrons between the atoms, as in an electride, count as an atom's unless the density has a maximum there.", "The values leave out spin–orbit coupling.", "The remaining notes are on the crystal's structure and ground state.", "r²SCAN binds trivalent Yb too weakly, by about 0.6 eV for each Yb atom beyond its usual error, and divalent YbCl₂ by 0.4, in our tests against measurement. It also puts Yb's filled 4f levels too high, which narrows the gap of a compound of divalent Yb or closes it."], "caution": "The crystal's structure or ground state is in some doubt; see the notes after the results.", "values": {"mean_charges_e": {"Yb": 1.48, "Pt": -1.3, "Ge": -0.09}, "charges_of_unlike_sites_e": {"Yb1": 1.51, "Yb2": 1.45, "Ge1": -0.08, "Ge2": -0.48, "Ge3": 0.1}, "mean_basin_volumes_Å3": {"Yb": 15.9, "Pt": 23.3, "Ge": 18.9}}, "structure": {"cell": {"a": 4.333, "b": 8.785, "c": 16.215}, "sites": [["Yb", "4g", 0, 0.2419, 0], ["Yb", "4i", 0, 0, 0.2023], ["Pt", "8l", 0, 0.2493, 0.3526], ["Ge", "4i", 0, 0, 0.4251], ["Ge", "4j", 0.5, 0, 0.0746], ["Ge", "8l", 0, 0.3503, 0.1997]], "relaxed_in": "r²SCAN", "starting_structure": "a calculated one from the Materials Project"}, "ground_state": {"method": "r²SCAN", "program": "our DFT code", "energy_above_hull_meV_per_atom": 0, "magnetic_order": "none"}, "notes_on_the_results": {"notes": ["The remaining notes are on the crystal's structure and ground state.", "Spin–orbit coupling takes the ground state's density of states at the Fermi level from 0.53 to 1.42 per eV per atom. So large a change may come from a sharp peak, and is then unreliable."]}, "run_times": {"this_property": ["Our DFT code, r²SCAN single point with Bader charges (16 atoms, 432 k-points): 42 s on 16 vCPUs (AMD EPYC)."]}}